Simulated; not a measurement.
{"title": "A matched pair for the selective deposition of Mn: Mn(iPr-amd)₂, with SiMe₃(NMe₂) as the inhibitor, on Cu(111) and on SiOCH", "precursor": "Mn(iPr-amd)₂ [bis(N,N'-diisopropylacetamidinato)manganese]", "inhibitor": "SiMe₃(NMe₂) [(dimethylamino)trimethylsilane]", "co-reactant": "H₂ [hydrogen]", "series": ["Selective deposition: each precursor, after SiMe₃(NMe₂) [(dimethylamino)trimethylsilane], on two surfaces. The first is bare Cu(111), and the second is methylated amorphous SiO₂ (a model of SiOCH), with 2.8 Si–CH₃ and 1.4 OH per nm²"], "method": "Plane-wave PAW DFT, on periodic slabs. Learned potentials quenched any glass and proposed the poses and paths, and r²SCAN+rVV10 refined the lowest, so it gives the structures, bond lengths and charges. The other functionals' energies are single points on those structures, with hybrids only where the slab has a gap. A lower pose or path may exist, and only a few sorts of first reaction were searched. On a layer those were up to three sorts at what is left of the surface, and one attack on the inhibitor.", "known_errors": "Such calculations failed our test of whether they predict a measured selectivity. A kinetic rule, which we fixed beforehand, turned their energies into a call of growth on one surface, on the other, or with no selectivity. It was right for 22 of 50 published cases (44%), where always saying “no selectivity” is right for 25. Of the 25 selective cases it got 6 and had 3 backwards, and it called 9 of the other 25 selective. Where all the functionals agreed it was right for 19 of 38. On 24 further cases it got 11, as does that same guess. This tests the slabs, the energies and that rule together, and says nothing of any one energy's accuracy. The simpler comparisons of rates that are given here weren't tested themselves, and neither they nor the methods' agreement should be read as a forecast of whether or where a film grows. Each surface is one small, ideal patch, which is taken to stay as it is. A rate is that of the most reactive site that was found, however scarce, so a face with few such sites can seem as reactive as one with many. Steps, grain boundaries, dirt, later reactions, the precursor's decomposition in the gas and the growth of nuclei are left out, so a ratio of first steps' rates isn't a film's selectivity. This method's transition states missed our check against measurements: r²SCAN+rVV10 put 18 of 19, mostly of small molecules on silicon and metals, lower against the gas than experiments do, and was off by 0.38 eV on average (76% of their mean size, or 3.7 decades in a rate at 250 °C), and rev-vdW-DF2 by 0.30 eV (59%). A second check judged r²SCAN+rVV10's mean errors by pass marks that we fixed beforehand. Its measurements are mostly of small molecules, and its desorptions mostly of weakly bound ones, near 200 K. The 55 free-energy barriers to desorption from metals were 22% off, mostly too high, which passes, but is no better than guessing one value for all (rev-vdW-DF2 was 30% off, mostly too low, and misses). Without Au and Ag r²SCAN+rVV10's error is 32%, which would miss. The 31 on bare oxides and graphite were 18% off, which passes (rev-vdW-DF2 was 29% off, and misses). The 20 prefactors of desorption were 1.5 decades off, mostly too high, which only just passes, but is no better than guessing one value for all. The 16 free-energy barriers to a first reaction on metals were 26% off, mostly too low, which misses (rev-vdW-DF2 was 26% off, mostly too low, and misses). The 14 free-energy barriers to a layer's decomposition on metals were 51% off, mostly too high, which misses, and is no better than guessing one value for all (rev-vdW-DF2 was 50% off, and misses). The worst was four times too high, in a perfect layer that left its fragments no free site, and 3 more layers gave no value. The 10 chances that a precursor reacts at a collision were 4.2 decades off, too high in 8, which misses, and is no better than guessing one value for all (rev-vdW-DF2 was 4.0 decades off, too high in 8, and misses). About half of those references are our estimates from the dose that saturates a face, whereas the calculation is for its best site. The 12 chances that H₂ or CH₄ reacts at a collision with a metal were 1.6 decades off, too high in 12, which passes (rev-vdW-DF2 was 1.0 decades off, too high in 10, and passes). The 43 full layers' densities were 27% off, which misses. On metals the outcome was right for 42 of 43 molecules that react on heating, and 18 of 27 that leave whole, which misses. Another 5 of its slowest cases hadn't ended. No rate was checked for a precursor of Mo, Ru or Hf, on a native oxide, or for any precursor on a layer. The SiOCH slab may not be in its lowest form. ", "definitions": "Energies are electronic ones, in eV, with no zero-point term. A binding energy, a top and a reaction energy count from the surface and the molecule apart, and are negative where they lie lower. A reaction's top is its highest saddle, or what stands in for one, and its products may lie higher still. Its barrier is that top above the whole molecule's bound state, as it's given. No barrier was searched between that state and the gas or a path's start, so the desorption barrier is taken as the binding's size. A reaction's values are those of the site where its path was followed, and its product may lie lower at another. A table of the fastest reaction's rates takes each method's own fastest at each temperature. But on a layer each reaction's way in from the gas was followed too, and gives the top where it's the harder step. A layer's loss counts from the intact layer, with any co-reactant apart. It's that of one of the better-held molecules, so a weaker one may go sooner, and the last ones later. A method that has no value for it is given r²SCAN+rVV10's in the fates. Those and the uptakes are a freshly dosed layer's, before any co-reactant. A star marks what is bound to the surface, and ·H a molecule or ligand that has taken up a hydrogen.", "rates": {"about": "Rates are by transition-state theory, from each named method's energies on r²SCAN+rVV10's structures, with a value for each temperature. The spread is the range of the methods' logarithms. rev-vdW-DF2 and optB88-vdW are close kin, so their agreement shows little. Gases are ideal, with their translation, rigid rotation, symmetry number and spin. Calculated vibrations are r²SCAN+rVV10's harmonic ones, of the whole molecule and of the surface's light atoms that it engages. A small imaginary one counts as real, and any under 50 cm⁻¹ is raised to that. Estimated vibrations come from a rule of ours, which turns a gas's rigid motions into soft vibrations and is fitted to calculated ones, so their prefactors are only typical ones. On 919 calculated states, most of them outside that fit, it misses the free energy's thermal part by 12% on average (about 13-fold in a rate at 280 °C), and by far more with bulky ligands, so it's shifted to match a like calculated state where there is one. For a bulky precursor that is bonded or reacting on an insulator's layer, that shift instead comes from fits of ours to how tightly its structure is held, made on about 4,000 calculated states. With each face left out in turn, they miss those states' thermal part by 5% on average (about threefold in a rate at 250 °C). They're less sure in the most crowded states, and at a top that is no saddle. Every site is taken to cover 0.2 nm², to match the calculated one, to ignore its neighbours and to trap each molecule that strikes it while it's empty. Desorption follows from that by detailed balance. “At once” marks a constant over kT/h, about 10¹³ s⁻¹, where this theory fails and no spread is given. A reaction's rate is how fast an unreacted site is converted for good, if that were its only reaction. A product can fall back until its by-product leaves, or until a further step uses it up, which is assumed to take a second. Only the time that a site spends unreacted is counted, so a rate can exceed that step's. A reaction with no barrier, whose product lies below the bound molecule, is taken straight from the gas, with no wait as that molecule, so its rate is an upper limit. A layer's group that leaves as a molecule counts as lost only once it's in the gas. An H atom that splits off an arriving molecule on a metal is assumed not to return. The rate includes the wait for a molecule, so it can't exceed the collisions, and methods that all reach that limit may still differ on the barrier. Tunnelling, other conformers and a weakly bound molecule's free gliding are left out, so the spread isn't the whole error. These are single steps on an ideal face, and not rates of growth.", "celsius": [150, 250, 350], "pressures_Pa": {"precursor": 10, "inhibitor": 100, "co-reactant": 100}}, "surfaces": {"Cu(111)": {"is": "bare Cu(111)", "work_function_eV": {"r²SCAN+rVV10": 4.94}}, "SiOCH": {"is": "methylated amorphous SiO₂ (a model of SiOCH), with 2.8 Si–CH₃ and 1.4 OH per nm²", "note": "This is one patch of 1.5 nm² of one glass, whose sites differ from each other and from other patches'. It has strained small rings, and hollows about 5 Å deep. Its methyls are all on top, where a real low-k film also has them inside, and often pores.", "slab's_band_edges_from_the_vacuum_eV": {"r²SCAN+rVV10": {"highest_filled": -7.73, "lowest_empty": -1.43}, "HSE06-D3(BJ)": {"highest_filled": -8.57, "lowest_empty": -1.24}}}}, "precursor_on_the_clean_surfaces": {"Cu(111)": {"cell": "1.48 nm², 108 atoms before the gas, 3×3 k-points and 510 eV", "doubts": ["Some of these results are doubtful; see the notes after them."], "whole_molecule": {"held_by": "2 bonds between its N and the face's Cu and 3 bonds between its Mn and the face's Cu", "shortest_distances_Å": {"its N to the face's Cu": 2.01, "its Mn to the face's Cu": 2.54}, "its_most_stretched_bond": "Mn–N, by 68%", "bader_charge_of_the_bound_molecule_e": -0.02, "binding_energy_eV": {"r²SCAN+rVV10": -2.41, "rev-vdW-DF2": -1.87, "optB88-vdW": -2.19, "spread": "0.54 eV (22%)"}, "vibrations": "calculated", "desorption": {"log10_prefactor_per_second_at_250_C": 22.5, "log10_rate_constant_per_second": {"r²SCAN+rVV10": [-5.4, -0.1, 3.5], "rev-vdW-DF2": [1.0, 5.2, 7.9], "optB88-vdW": [-2.8, 2.0, 5.3], "spread": [6.4, 5.3, 4.4]}}}, "fastest_reaction_by_r²SCAN+rVV10_at_250_C": {"equation": "Mn(iPr-amd)₂ → C₁₆H₃₃MnN₄* + H*, by C–H scission", "doubts": ["Some of these results are doubtful; see the notes after them."], "sort": "scission of one of its C–H bonds", "lengths_at_its_top_Å": {"C–H, parting": 1.68}, "bader_charge_of_the_gas's_atoms_at_its_end_e": 0.15, "reaction_energy_eV": {"r²SCAN+rVV10": -1.88, "rev-vdW-DF2": -1.32, "optB88-vdW": -1.64, "spread": "0.56 eV (30%)"}, "vibrations": "calculated and estimated", "log10_prefactor_per_second_at_250_C": 15.1, "notes_on_the_results": {"doubts": ["By r²SCAN+rVV10 at 250 °C its H could return within a second, so its rate holds only if that H is carried off.", "On its path the molecule comes near its periodic image, so the values include that contact.", "Its reaction energy is that of a lower form of the product, to which no way was calculated."]}}, "other_reactions": [{"equation": "Mn(iPr-amd)₂ → Mn(iPr-amd)* + iPr-amd*", "doubts": ["Some of these results are doubtful; see the notes after them."], "r²SCAN+rVV10": {"reaction_energy_eV": -2.57}, "notes_on_the_results": {"doubts": ["Its top is a constrained structure, and no saddle.", "At 250 °C its product mostly falls back.", "On its path the molecule comes near its periodic image, so the values include that contact."]}}], "notes_on_the_results": {"doubts": ["The bound molecule comes within 2.3 Å of its periodic image, so its energy includes that contact.", "The bound molecule has a bond far longer than in the gas (Mn–N, by 68%), so it's only loosely called whole. Its binding, and the barriers that count from it, are those of a molecule that has already opened or partly come apart."]}}, "SiOCH": {"cell": "1.45 nm², 109 atoms before the gas, 1×1 k-points and 540 eV", "whole_molecule": {"held_by": "1 hydrogen bond between its N and the face's H", "shortest_distances_Å": {"its N to the face's H": 1.75}, "bader_charge_of_the_bound_molecule_e": 0.07, "binding_energy_eV": {"r²SCAN+rVV10": -1.1, "rev-vdW-DF2": -1.04, "optB88-vdW": -1.45, "HSE06-D3(BJ)": -1.23, "ωB97M-V": -1.18, "spread": "0.41 eV (37%)"}, "vibrations": "calculated", "desorption": {"log10_prefactor_per_second_at_250_C": 20.1, "log10_rate_constant_per_second": {"r²SCAN+rVV10": [8.1, 10.4, 11.9], "rev-vdW-DF2": [8.8, 11.0, 12.4], "optB88-vdW": [3.8, 7.0, 9.1], "HSE06-D3(BJ)": [6.5, 9.1, 10.9], "ωB97M-V": [7.1, 9.6, 11.3], "spread": [5.0, 4.0, 3.3]}}}, "fastest_reaction_by_r²SCAN+rVV10_at_250_C": {"equation": "O–H* + Mn(iPr-amd)₂ → O–Mn(iPr-amd)* + HiPr-amd", "doubts": ["Some of these results are doubtful; see the notes after them."], "sort": "exchange of its iPr-amd with the face's O–H", "reaction_energy_with_the_by_product_in_the_gas_eV": {"r²SCAN+rVV10": -0.33, "rev-vdW-DF2": -0.33, "optB88-vdW": -0.52, "HSE06-D3(BJ)": -0.44, "ωB97M-V": -0.36, "spread": "0.19 eV (58%)"}, "desorption_barrier_of_the_by_product_eV": {"r²SCAN+rVV10": 1.65, "rev-vdW-DF2": 1.47, "optB88-vdW": 1.82, "HSE06-D3(BJ)": 1.67, "ωB97M-V": 1.8, "spread": "0.35 eV (21%)"}, "vibrations": "calculated", "notes_on_the_results": {"doubts": ["No barrier was found on the path to its product, so its rate is an upper limit."]}}}}, "inhibitor_on_the_clean_surfaces": {"Cu(111)": {"cell": "0.88 nm², 64 atoms before the gas, 4×4 k-points and 510 eV", "whole_molecule": {"held_by": "no bond or hydrogen bond, going by distances", "shortest_distances_Å": {"its N to the face's Cu": 2.36}, "its_most_stretched_bond": "Si–N, by 4%", "bader_charge_of_the_bound_molecule_e": 0.0, "binding_energy_eV": {"r²SCAN+rVV10": -0.93, "rev-vdW-DF2": -0.66, "optB88-vdW": -0.81, "spread": "0.27 eV (29%)"}, "vibrations": "calculated", "desorption": {"log10_prefactor_per_second_at_250_C": 18.0, "log10_rate_constant_per_second": {"r²SCAN+rVV10": [7.8, 9.7, 11.0], "rev-vdW-DF2": [11.0, 12.4, "at once"], "optB88-vdW": [9.2, 10.9, 12.0], "spread": [3.2, 2.7, null]}}}, "fastest_reaction_by_r²SCAN+rVV10_at_250_C": {"equation": "SiMe₃(NMe₂) → C₅H₁₄NSi* + H*, by C–H scission", "doubts": ["Some of these results are doubtful; see the notes after them."], "sort": "scission of one of its C–H bonds", "lengths_at_its_top_Å": {"C–H, parting": 2.1}, "bader_charge_of_the_gas's_atoms_at_its_end_e": -0.26, "reaction_energy_eV": {"r²SCAN+rVV10": -0.37, "rev-vdW-DF2": -0.09, "optB88-vdW": -0.17, "spread": "0.28 eV (76%)"}, "vibrations": "calculated", "log10_prefactor_per_second_at_250_C": 13.2, "notes_on_the_results": {"doubts": ["By r²SCAN+rVV10 at 250 °C its H could return within a second, so its rate holds only if that H is carried off."]}}, "other_reactions": [{"equation": "SiMe₃(NMe₂) → SiMe₃* + NMe₂*", "r²SCAN+rVV10": {"reaction_energy_eV": -0.45}}]}, "SiOCH": {"cell": "1.45 nm², 109 atoms before the gas, 1×1 k-points and 540 eV", "whole_molecule": {"held_by": "1 hydrogen bond between its N and the face's H", "shortest_distances_Å": {"its N to the face's H": 1.68}, "bader_charge_of_the_bound_molecule_e": 0.08, "binding_energy_eV": {"r²SCAN+rVV10": -0.84, "rev-vdW-DF2": -0.79, "optB88-vdW": -0.98, "HSE06-D3(BJ)": -0.88, "ωB97M-V": -0.82, "spread": "0.19 eV (23%)"}, "vibrations": "calculated", "desorption": {"log10_prefactor_per_second_at_250_C": 18.2, "log10_rate_constant_per_second": {"r²SCAN+rVV10": [9.3, 11.0, 12.2], "rev-vdW-DF2": [9.9, 11.5, 12.6], "optB88-vdW": [7.6, 9.7, 11.0], "HSE06-D3(BJ)": [8.8, 10.6, 11.8], "ωB97M-V": [9.5, 11.2, 12.3], "spread": [2.3, 1.8]}}}, "fastest_reaction_by_r²SCAN+rVV10_at_250_C": {"equation": "O–H* + SiMe₃(NMe₂) → O–SiMe₃* + HNMe₂", "sort": "exchange of its NMe₂ with the face's O–H", "lengths_at_its_top_Å": {"O–H, parting": 1.65, "H–N, forming": 1.05, "Si–O, forming": 2.31}, "reaction_energy_with_the_by_product_in_the_gas_eV": {"r²SCAN+rVV10": -1.0, "rev-vdW-DF2": -0.93, "optB88-vdW": -1.06, "HSE06-D3(BJ)": -1.07, "ωB97M-V": -1.02, "spread": "0.14 eV (14%)"}, "desorption_barrier_of_the_by_product_eV": {"r²SCAN+rVV10": 0.41, "rev-vdW-DF2": 0.4, "optB88-vdW": 0.57, "HSE06-D3(BJ)": 0.46, "ωB97M-V": 0.45, "spread": "0.17 eV (41%)"}, "vibrations": "calculated", "log10_prefactor_per_second_at_250_C": 11.9}}}, "inhibitor_layers": {"Cu(111)": {"form": "a layer of SiC₅H₁₄N from SiMe₃(NMe₂), held by C–Cu bonds (SiMe₃(NMe₂) → SiC₅H₁₄N* + ½ H₂)", "height_Å": 6.2, "bonds_to_the_face": {"C–Cu": {"for_each_molecule": 1.5, "mean_Å": 2.17}, "N–Cu": {"for_each_molecule": 0.2, "mean_Å": 2.19}}, "share_of_the_face_hidden_from_above": 0.98, "widest_opening_from_above_Å": 0.5, "widest_opening_with_one_missing_Å": 5.2, "energy_of_adding_the_first_eV": {"r²SCAN+rVV10": -0.1, "rev-vdW-DF2": 0.21, "optB88-vdW": 0.15, "spread": "0.31 eV (310%)"}, "notes_on_the_results": {"doubts": ["By r²SCAN+rVV10 this form wouldn't be taken up in 100 s at 100 Pa and then stay for a second, between 100 and 300 °C, so the layer may not form.", "At 200 °C, with the inhibitor at 100 Pa and what it gives off at 0.1 Pa, this layer's free energy is about 2.2 eV a cell above that of the clean face, by r²SCAN+rVV10 and a lone molecule's thermal terms. So it would fill only with more of the inhibitor, or less of that gas."]}}, "SiOCH": {"form": "a layer of SiC₃H₉ from SiMe₃(NMe₂), held by Si–O bonds, in place of some of the face's H (SiMe₃(NMe₂) + H* → SiC₃H₉* + C₂H₇N)", "doubts": ["Some of these results are doubtful; see the notes after them."], "molecules_in_the_cell": 1, "molecules_per_nm2": 0.7, "height_Å": 3.1, "bonds_to_the_face": {"Si–O": {"for_each_molecule": 1.0, "mean_Å": 1.65}}, "share_of_the_face_hidden_from_above": 0.2, "widest_opening_from_above_Å": 10.4, "face's_protons_left_in_the_cell": {"O–H": 1}, "energy_of_adding_the_first_eV": {"r²SCAN+rVV10": -1.0, "rev-vdW-DF2": -0.94, "optB88-vdW": -1.09, "HSE06-D3(BJ)": -1.1}, "loss_by_H₂": {"equation": "C₃H₉Si* + H₂ → C₃H₁₀Si + H*", "reaction_energy_with_the_by_product_in_the_gas_eV": {"r²SCAN+rVV10": 1.37, "rev-vdW-DF2": 1.31, "optB88-vdW": 1.5}, "vibrations": "calculated", "log10_rate_per_molecule_per_second": {"r²SCAN+rVV10": [-27.3, -21.4, -17.4], "rev-vdW-DF2": [-26.5, -20.7, -16.8], "optB88-vdW": [-27.1, -21.2, -17.2], "HSE06-D3(BJ)": [-27.5, -21.5, -17.5], "ωB97M-V": [-28.8, -22.6, -18.4], "spread": [2.3, 1.9]}}, "notes_on_the_results": {"doubts": ["One more molecule can be added, and only our criterion on its energy stops the layer there."]}}}, "precursor_on_a_full_layer": {"Cu(111)": "It wasn't calculated, since this layer isn't shown to stay at any of these temperatures, by any of the methods."}, "precursor_on_a_layer_with_one_molecule_missing": {"Cu(111)": "It wasn't calculated, since this layer isn't shown to stay at any of these temperatures, by any of the methods.", "SiOCH": "The cell holds one molecule, so this is the clean surface."}, "comparison": {"about": "These are calculated steps on ideal slabs, and no forecast of whether or where a film grows, even where the methods agree. A rule that we built on such steps called 22 of 50 published cases of selective deposition rightly (44%), where always saying “no selectivity” gets 25. What follows comes from the same states as the rates above. The precursor's uptake is how often an empty site gains it for at least a second. Where the bound molecule stays that long, every collision is assumed to count, less any that a calculated saddle before that state turns back. Otherwise it's the collisions times the chance of its likeliest reaction that leaves its central atom there. It has a range where a product can fall back or carry that atom off, or where the whole molecule, if it ignored its neighbours, would fill most sites but leaves within a second, as the further step that uses that state up takes a second or no time. Where r²SCAN+rVV10 has a by-product leave within that second, its calculated exit is the further step, and gives no range. By our own criterion the inhibitor stays where a lone molecule takes the layer's form within 100 s at 100 Pa, and then can't return to the gas within a second. A form that loses an H to a metal, or an acidic one to a bare metallic nitride's N or a metal's adsorbed O (whose hop to the metal is assumed), stays instead unless it's over 0.2 eV uphill in free energy, with that H adsorbed or gone as H₂ at 0.1 Pa, and always where we lack the H's energy. The layer is then taken to be complete, unless heat removes one of its molecules, or takes one over the top of a scission on a metal (other than a β hydrogen's), within a second, which may only thin it, and the precursor then has no rate. Nor has it where a form that wouldn't last crosses such a top, or loses one of two fragments other than H, sooner than it returns to the gas. Otherwise, where no form stays the surface is taken to be clean, though a few molecules may still break there, and where only another form does, whose layer wasn't calculated, the precursor has no rate. A layer is full by our own cut-off on what a further molecule gains, and a missing molecule's site is as it was before the inhibitor came. Further bonds, cross-links and reactions of a molecule's leftover ligands are left out, and only a few sorts of loss were searched. A form that has given off a by-product is assumed not to return, though on a hydroxylated oxide it might, by taking a neighbouring OH's proton.", "the_inhibitor's_fate": {"Cu(111)": {"r²SCAN+rVV10": ["doesn't stay", "doesn't stay", "doesn't stay"], "rev-vdW-DF2": ["doesn't stay", "doesn't stay", "doesn't stay"], "optB88-vdW": ["doesn't stay", "doesn't stay", "doesn't stay"]}, "SiOCH": {"note": "These leave out its decomposition, which has no calculated rate.", "r²SCAN+rVV10": ["stays", "stays", "stays"], "rev-vdW-DF2": ["stays", "stays", "stays"], "optB88-vdW": ["stays", "stays", "stays"], "HSE06-D3(BJ)": ["stays", "stays", "stays"], "ωB97M-V": ["stays", "stays", "stays"]}}, "log10_of_the_precursor's_uptake_on_Cu(111)_over_that_on_SiOCH": {"without the inhibitor": {"r²SCAN+rVV10": [0.0, 0.0, 0.0], "rev-vdW-DF2": [0.0, -0.7, "-1.6 to 0.0"], "optB88-vdW": [0.0, 0.0, 0.0], "spread": [0.0, 0.7]}}, "at_250_C": {"the inhibitor": "By r²SCAN+rVV10, on Cu(111) the inhibitor doesn't stay, and on SiOCH it stays. On SiOCH one more molecule would still lower the free energy, by about 0.4 eV, so a real layer may be denser, and may block better. On SiOCH the layer that we call full hides only 20% of the face, not counting any groups of the face's own. On SiOCH no rate is given for the layer's loss by heat.", "without the inhibitor": "By r²SCAN+rVV10, on Cu(111) the precursor binds by 2.4 eV and stays, and is assumed to be taken up at every collision, which is an upper limit, as any barrier on its way in is left out. On Cu(111) its bound state already has a bond far longer than in the gas, and so is partly reacted. On SiOCH the precursor is taken up by reacting (O–H* + Mn(iPr-amd)₂ → O–Mn(iPr-amd)* + HiPr-amd), at about 10^4 s⁻¹. On SiOCH DFT didn't search for a barrier on the way to that path's start, so the rate may be too high. Its calculated uptake is within tenfold on the two by all 3 methods. It's over 1 s⁻¹ on both by all 3 methods."}}, "run_times": {"about": "Measured hours of all the calculations that this pair draws on, most of which other records share. A card is a GPU.", "programs": ["dft", "dft", "PET-MAD-S 1.6.0", "dft-python", "simple-dftd3 1.7"], "r²SCAN+rVV10": {"core_hours": 3475.66}, "rev-vdW-DF2": {"core_hours": 125.03}, "optB88-vdW": {"core_hours": 141.49}, "HSE06-D3(BJ)": {"core_hours": 34.03, "card_hours": 0.09}, "ωB97M-V": {"core_hours": 122.88, "card_hours": 0.18}, "searches, and other runs": {"core_hours": 452.22, "card_hours": 0.13}}}